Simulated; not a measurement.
{"property": "hyperfine couplings of a paramagnetic defect, as ESR and ENDOR would see them", "host": "bulk hexagonal BN", "formula": "BN", "defect": "C on a site of B next to Si on a site of B", "symbol": "C_B–Si_B", "charge": 1, "spin_S": "1/2", "method": "Every coupling is calculated by DFT, and not measured, in the plane-wave PAW program VASP 6.6.1 (a patched build), with the tensors as in Szász, Hornos, Marsman and Gali (Phys. Rev. B 88, 075202). Each is under its method's name: the screened hybrid HSE06; DD-PBE0, an unscreened hybrid with a share of 1/ε∞ = 0.262 of exact exchange (with ε∞ from r²SCAN in our DFT code); the meta-GGA r²SCAN; or the GGA PBEsol. With less exact exchange a trapped carrier tends to spread further. The cell has 168 sites, on the measured lattice (Wyckoff, Crystal Structures, volume 1, 1963), with the Γ point alone, a cutoff of 400 eV and the PAW files B, C, N and Si_GW. The starting structure and the spin came from an earlier search over sites, shapes and spins, in r²SCAN and HSE06 in our DFT code. HSE06 relaxed it at that spin, aiming at forces under 0.05 eV/Å. Each method was then made self-consistent at that one structure and spin, from HSE06's orbitals. The contact term includes VASP's perturbative term for the core's polarisation at B, C and N, which VASP finds with a GGA's potential in every method. It leaves out the frozen core's polarisation at Si. The calculation is scalar-relativistic, with no spin–orbit coupling, and so has no g shift and no orbital term. It has no vibrations either. Nuclear spins, moments and abundances are from EasySpin's table, after Stone (IAEA INDC(NDS)-0658 and 0650).", "lab_check": "For nuclei other than transition-metal guests' own, the method passed its check against 73 measured couplings of 45 centres: HSE06's median error in a coupling's size was 7%, with 65 within 30%. DD-PBE0's was 7%, r²SCAN's 10% and PBEsol's 19%. HSE06's median error in 16 measured quadrupole couplings' sizes was 8%, and 58 of 71 centres had the point group of their source's model. Signs weren't checked, and many of the measured values were read from abstracts or from others' tables. Another 8 measured centres have no finished calculation.", "known_error": "In tests in HSE06 on a few centres, the largest coupling of the atom with the most spin changed by up to 7% in a cell twice as large (5 centres, in SiC, AlN, Si₃N₄ and HfO₂), by up to 3% with a higher cutoff and finer grids (9 centres), and by under 1% when relaxed further (10). In the first two of those tests, weaker couplings changed by up to 11% and 6%. All of those were at the Γ point. For five more centres in smaller cells of InGaZnO₄, In₂O₃ and ZnO, three of them at a mean-value point, the higher cutoff and finer grids changed none by over 4%. In narrower gaps the spin reaches further, and the errors are larger: for Se⁺ in Si, in PBEsol, 512 sites on a mesh changed the nearest Si's coupling by about 20%, and a weaker one by over a factor of two. Each PAW file was tested on a few small radicals or free ions, against all-electron X2C in PySCF in the same functional, with the coupling's operator by our own code. Each isotope below has VASP's error in a for the worst test with s-like spin, and for the worst with pure p or d spin, whose a comes from polarisation alone, where there was such a test. Those errors are percentages of the all-electron HSE06 value, and a positive one lies on the side away from zero. With p or d spin, much of r²SCAN's and PBEsol's difference from HSE06 in a is this error in the core's treatment, so b and the atoms' spins compare the functionals more fairly. The field gradients weren't tested in that way. Quadrupole couplings of B, Zn, Ga, Ge and In may be somewhat off. Searching 61 defects again, with three times the random moves, found a lower state at 7 of their 183 stable charges (4%).", "definitions": "Couplings are for H = S·A·I, with the state's whole spin S, and include the sign of the isotope's magnetic moment. The isotropic part a is the contact term. The axial part b is half of the dipolar principal value of largest size, so an axial tensor has a + 2b along its axis and a − b across it. At g = 2, 28.0 MHz splits a line by 1 mT. Vzz is the electric field gradient's principal value of largest size, and η is |Vxx − Vyy|/|Vzz|. In the methods other than HSE06, b and Vzz are from the principal values whose axes lie nearest to HSE06's. An atom's spin is the net spin, in electrons, of all the space that is nearer to it than to any other atom, so a vacancy's is shared among its neighbours. The parts by angular momentum are those within its PAW sphere, which misses much of a diffuse orbital and can take in some of a neighbour's. Places are in Å from the defect's middle. They and the axes are in the Cartesian frame of the primitive cell below. A small v is a vacancy.", "structure_in_HSE06": {"in_words": "One Si lies 0.61 Å from a 3-fold site of B, with 3 N at 1.68 to 1.74 Å. One C lies on a 3-fold site of B, with 3 N at 1.34 to 1.38 Å. Those two atoms are 2.66 Å apart.", "atoms_as_element_x_y_z_spin": ["Si -1.29 0.00 -0.33 0.57", "C 1.29 0.00 0.33 0.03", "N 0.15 -0.72 0.32 0.05", "N 2.47 -0.68 0.34 0.01", "N 1.24 1.38 0.29 0.01", "N -2.63 -0.77 0.32 0.07", "N -1.28 1.58 0.26 0.07"]}, "spin_on_all_atoms_by_element": {"HSE06": {"B": 0.08, "C": 0.03, "N": 0.32, "Si": 0.57}, "DD-PBE0": {"B": 0.08, "C": 0.03, "N": 0.32, "Si": 0.57}, "r²SCAN": {"B": 0.08, "C": 0.04, "N": 0.31, "Si": 0.57}, "PBEsol": {"B": 0.1, "C": 0.04, "N": 0.32, "Si": 0.53}}, "isotopes": {"²⁹Si": {"I": "1/2", "γ/2π_MHz/T": -8.465, "natural_abundance_percent": 4.6832, "tests_on_radicals": {"with s-like spin": {"all_electron_a_in_HSE06_MHz": -416, "VASP's_error_percent": {"HSE06": 1, "r²SCAN": -5, "PBEsol": 2}}, "with pure p spin": {"all_electron_a_in_HSE06_MHz": -145, "VASP's_error_percent": {"HSE06": 3, "r²SCAN": -15, "PBEsol": 8}}, "VASP's_error_in_b_in_HSE06_percent": -1}}, "¹³C": {"I": "1/2", "γ/2π_MHz/T": 10.708, "natural_abundance_percent": 1.07, "tests_on_radicals": {"with s-like spin": {"all_electron_a_in_HSE06_MHz": 288, "VASP's_error_percent": {"HSE06": 1, "r²SCAN": 9, "PBEsol": 5}}, "with pure p spin": {"all_electron_a_in_HSE06_MHz": 83.2, "VASP's_error_percent": {"HSE06": 5, "r²SCAN": 40, "PBEsol": 19}}, "VASP's_error_in_b_in_HSE06_percent": 3}}, "¹⁴N": {"I": "1", "γ/2π_MHz/T": 3.078, "Q_barn": 0.02044, "natural_abundance_percent": 99.632, "tests_on_radicals": {"with s-like spin": {"all_electron_a_in_HSE06_MHz": 127, "VASP's_error_percent": {"HSE06": 2, "r²SCAN": 13, "PBEsol": 5}}, "with pure p spin": {"all_electron_a_in_HSE06_MHz": 26.2, "VASP's_error_percent": {"HSE06": 6, "r²SCAN": 67, "PBEsol": 22}}, "VASP's_error_in_b_in_HSE06_percent": 3}}, "¹¹B": {"I": "3/2", "γ/2π_MHz/T": 13.663, "Q_barn": 0.04059, "natural_abundance_percent": 80.1, "tests_on_radicals": {"with s-like spin": {"all_electron_a_in_HSE06_MHz": 375, "VASP's_error_percent": {"HSE06": 1, "r²SCAN": 2, "PBEsol": 4}}, "with pure p spin": {"all_electron_a_in_HSE06_MHz": -22.0, "VASP's_error_percent": {"HSE06": 99, "r²SCAN": -81, "PBEsol": 5}}, "VASP's_error_in_b_in_HSE06_percent": 2}}}, "about_the_shells": "No symmetry was imposed on the runs. The approximate point group has those of the crystal's operations that keep the nearby atoms within 0.07 Å (0.2 Å in a flexible network, if its bonds match), and the main spins and their couplings within 15%, in HSE06 or on a mesh if one was run. Spins and tensors are averaged over it, since the supercell and its k-point often have less symmetry than the defect. Where they split like nuclei by more than that, the group found is too low. A shell is the nuclei of one element that lie about as far from the defect's middle and whose principal values match within about 5% of the largest, by symmetry or by chance. Its values are their mean, and its place, neighbours and axis are those of one of them. Only the defect's own atoms, those with the most spin and the most strongly coupled are given, and none that lies nearly as close to the defect's image in the next cell. The values are for one frozen structure, whose spin can be gathered on fewer atoms than ESR finds. A real centre that hops or tunnels between like distortions shows their average, and one on another of the host's sites may differ.", "approximate_point_group": "C1", "shells": [{"nucleus": "²⁹Si", "count": 1, "role": "the defect's own and the one with the most spin in HSE06", "place_Å": "-1.29 0.00 -0.33", "neighbours": "3 N at 1.68 to 1.74 Å", "spin_on_each_atom": {"HSE06": 0.572, "DD-PBE0": 0.573, "r²SCAN": 0.57, "PBEsol": 0.528}, "spin_in_its_sphere_in_HSE06": {"s": 0.1, "p": 0.178, "d": 0.011}, "isotropic_a_MHz": {"HSE06": -915, "DD-PBE0": -918, "r²SCAN": -934, "PBEsol": -842}, "axial_b_MHz": {"HSE06": -61.8, "DD-PBE0": -62.0, "r²SCAN": -61.0, "PBEsol": -55.9}, "principal_values_in_HSE06_MHz": [-1038, -853, -852], "axis_of_b_in_HSE06": "-0.08 0.10 0.99"}, {"nucleus": "¹³C", "count": 1, "role": "the defect's own", "place_Å": "1.29 0.00 0.33", "from_the_nearest_atom_with_the_most_spin_Å": 2.66, "neighbours": "3 N at 1.34 to 1.38 Å", "spin_on_each_atom": {"HSE06": 0.032, "DD-PBE0": 0.031, "r²SCAN": 0.041, "PBEsol": 0.043}, "spin_in_its_sphere_in_HSE06": {"s": 0.001, "p": 0.019}, "isotropic_a_MHz": {"HSE06": 2.44, "DD-PBE0": 2.33, "r²SCAN": 8.26, "PBEsol": 2.54}, "core's_part_of_a_in_HSE06_MHz": -4.51, "axial_b_MHz": {"HSE06": 3.65, "DD-PBE0": 3.55, "r²SCAN": 5.08, "PBEsol": 5.16}, "principal_values_in_HSE06_MHz": [9.74, -1.97, -0.45], "axis_of_b_in_HSE06": "-0.07 -0.13 0.99"}, {"nucleus": "¹⁴N", "count": 1, "place_Å": "0.15 -0.72 0.32", "from_the_nearest_atom_with_the_most_spin_Å": 1.74, "neighbours": "1 C at 1.34 Å, 1 B at 1.48 Å and 1 Si at 1.74 Å", "spin_on_each_atom": {"HSE06": 0.045, "DD-PBE0": 0.045, "r²SCAN": 0.042, "PBEsol": 0.044}, "spin_in_its_sphere_in_HSE06": {"s": 0.008, "p": 0.021}, "isotropic_a_MHz": {"HSE06": 25.0, "DD-PBE0": 25.1, "r²SCAN": 26.4, "PBEsol": 23.9}, "core's_part_of_a_in_HSE06_MHz": -1.28, "axial_b_MHz": {"HSE06": 2.34, "DD-PBE0": 2.36, "r²SCAN": 2.28, "PBEsol": 2.03}, "principal_values_in_HSE06_MHz": [29.7, 22.9, 22.4], "axis_of_b_in_HSE06": "0.65 -0.34 0.68", "quadrupole_coupling_eQVzz/h_MHz": {"HSE06": 2.32, "DD-PBE0": 2.33, "r²SCAN": 2.32, "PBEsol": 2.1}, "η_in_HSE06": 0.88}, {"nucleus": "¹⁴N", "count": 1, "place_Å": "-2.63 -0.77 0.32", "from_the_nearest_atom_with_the_most_spin_Å": 1.68, "neighbours": "2 B at 1.43 to 1.44 Å and 1 Si at 1.68 Å", "spin_on_each_atom": {"HSE06": 0.069, "DD-PBE0": 0.069, "r²SCAN": 0.068, "PBEsol": 0.067}, "spin_in_its_sphere_in_HSE06": {"s": 0.007, "p": 0.045}, "isotropic_a_MHz": {"HSE06": 18.1, "DD-PBE0": 18.1, "r²SCAN": 20.0, "PBEsol": 16.4}, "core's_part_of_a_in_HSE06_MHz": -3.36, "axial_b_MHz": {"HSE06": 3.84, "DD-PBE0": 3.86, "r²SCAN": 3.91, "PBEsol": 3.59}, "principal_values_in_HSE06_MHz": [25.7, 14.4, 14.0], "axis_of_b_in_HSE06": "-0.41 -0.19 0.89", "quadrupole_coupling_eQVzz/h_MHz": {"HSE06": -1.3, "DD-PBE0": -1.3, "r²SCAN": -1.31, "PBEsol": -1.24}, "η_in_HSE06": 0.23}, {"nucleus": "¹⁴N", "count": 1, "place_Å": "-1.30 0.02 -3.33", "from_the_nearest_atom_with_the_most_spin_Å": 3.0, "neighbours": "3 B at 1.45 Å", "spin_on_each_atom": {"HSE06": 0.092, "DD-PBE0": 0.093, "r²SCAN": 0.092, "PBEsol": 0.088}, "spin_in_its_sphere_in_HSE06": {"s": 0.006, "p": 0.051}, "isotropic_a_MHz": {"HSE06": 16.1, "DD-PBE0": 16.2, "r²SCAN": 18.7, "PBEsol": 14.4}, "core's_part_of_a_in_HSE06_MHz": -3.89, "axial_b_MHz": {"HSE06": 4.32, "DD-PBE0": 4.35, "r²SCAN": 4.48, "PBEsol": 3.99}, "principal_values_in_HSE06_MHz": [24.8, 11.8, 11.8], "axis_of_b_in_HSE06": "0.02 -0.02 1.00", "quadrupole_coupling_eQVzz/h_MHz": {"HSE06": -0.05, "DD-PBE0": -0.07, "r²SCAN": -0.02, "PBEsol": 0.25}}, {"nucleus": "¹⁴N", "count": 1, "place_Å": "-1.28 1.58 0.26", "from_the_nearest_atom_with_the_most_spin_Å": 1.68, "neighbours": "2 B at 1.41 to 1.44 Å and 1 Si at 1.68 Å", "spin_on_each_atom": {"HSE06": 0.066, "DD-PBE0": 0.066, "r²SCAN": 0.065, "PBEsol": 0.066}, "spin_in_its_sphere_in_HSE06": {"s": 0.006, "p": 0.043}, "isotropic_a_MHz": {"HSE06": 16.6, "DD-PBE0": 16.7, "r²SCAN": 18.4, "PBEsol": 14.8}, "core's_part_of_a_in_HSE06_MHz": -3.23, "axial_b_MHz": {"HSE06": 3.64, "DD-PBE0": 3.65, "r²SCAN": 3.74, "PBEsol": 3.53}, "principal_values_in_HSE06_MHz": [23.8, 13.1, 12.7], "axis_of_b_in_HSE06": "-0.01 0.42 0.91", "quadrupole_coupling_eQVzz/h_MHz": {"HSE06": -1.36, "DD-PBE0": -1.36, "r²SCAN": -1.39, "PBEsol": -1.3}, "η_in_HSE06": 0.11}, {"nucleus": "¹¹B", "count": 1, "place_Å": "-0.02 2.21 0.31", "from_the_nearest_atom_with_the_most_spin_Å": 2.62, "neighbours": "3 N at 1.41 to 1.51 Å", "spin_on_each_atom": {"HSE06": 0.004, "DD-PBE0": 0.004, "r²SCAN": 0.004, "PBEsol": 0.005}, "spin_in_its_sphere_in_HSE06": {"p": 0.001}, "isotropic_a_MHz": {"HSE06": -2.35, "DD-PBE0": -2.34, "r²SCAN": -2.35, "PBEsol": -2.15}, "core's_part_of_a_in_HSE06_MHz": -0.21, "axial_b_MHz": {"HSE06": -0.61, "DD-PBE0": -0.61, "r²SCAN": -0.62, "PBEsol": -0.58}, "principal_values_in_HSE06_MHz": [-3.57, -2.33, -1.13], "quadrupole_coupling_eQVzz/h_MHz": {"HSE06": 3.52, "DD-PBE0": 3.54, "r²SCAN": 3.55, "PBEsol": 3.25}, "η_in_HSE06": 0.37}, {"nucleus": "¹¹B", "count": 1, "place_Å": "-3.84 0.01 0.34", "from_the_nearest_atom_with_the_most_spin_Å": 2.64, "neighbours": "3 N at 1.43 to 1.46 Å", "spin_on_each_atom": {"HSE06": 0.006, "DD-PBE0": 0.006, "r²SCAN": 0.007, "PBEsol": 0.008}, "spin_in_its_sphere_in_HSE06": {"p": 0.003}, "isotropic_a_MHz": {"HSE06": -1.77, "DD-PBE0": -1.77, "r²SCAN": -1.58, "PBEsol": -1.54}, "core's_part_of_a_in_HSE06_MHz": -0.51, "axial_b_MHz": {"HSE06": -0.67, "DD-PBE0": -0.67, "r²SCAN": -0.69, "PBEsol": -0.67}, "principal_values_in_HSE06_MHz": [-3.12, -1.38, -0.82], "axis_of_b_in_HSE06": "0.32 0.88 0.34", "quadrupole_coupling_eQVzz/h_MHz": {"HSE06": 3.67, "DD-PBE0": 3.69, "r²SCAN": 3.7, "PBEsol": 3.39}, "η_in_HSE06": 0.12}], "agreement_between_methods": {"about": "Each is against HSE06. The overlap is 1 − Σ|s − s′|/Σ(|s| + |s′|) over all atoms, and is 1 where their spins are the same. The counts and the mean are over the shells above that have a principal value of 5 MHz or more in HSE06, and the mean is of the changes' sizes, in the principal value whose axis lies nearest to that of HSE06's largest. DD-PBE0 has nearly HSE06's share of exact exchange in this host, so their agreement is little test.", "DD-PBE0": {"overlap_of_the_atoms'_spins": 1.0, "shells_with_the_same_sign_of_a": "6 of 6", "same_strongest_shell": true, "mean_change_in_the_largest_principal_value_percent": 1}, "r²SCAN": {"overlap_of_the_atoms'_spins": 0.99, "shells_with_the_same_sign_of_a": "6 of 6", "same_strongest_shell": true, "mean_change_in_the_largest_principal_value_percent": 21}, "PBEsol": {"overlap_of_the_atoms'_spins": 0.95, "shells_with_the_same_sign_of_a": "6 of 6", "same_strongest_shell": true, "mean_change_in_the_largest_principal_value_percent": 12}}, "host_crystal": {"space_group": "P6_3/mmc", "primitive_cell_Å": ["2.5040 0.0000 0.0000", "-1.2520 2.1685 0.0000", "0.0000 0.0000 6.6610"], "supercell_matrix": [[-2, 3, -1], [-2, 3, 1], [5, 3, -1]], "nearest_image_Å": 12.8}, "run_times": ["a rough start in PBEsol or PBEsol+U, an HSE06 relaxation, and the couplings in HSE06 and then in the three other methods, in VASP (168 atoms): 1,306 s on 16 vCPUs (Intel Xeon)."]}